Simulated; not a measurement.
{"what": "The passage of one W atom through monolayer 1T-TiS₂ with no defect.", "series": ["Metals through monolayer 1T-TiS₂ with no defect (the metal changes)", "W through openings in monolayer 1T-TiS₂ (the opening changes)", "W through sheets with no defect (the sheet changes)"], "method": "Plane-wave PAW DFT in our DFT code, with a smooth cutoff about 360 eV, Gaussian smearing of 0.05 eV, a dipole correction and a search for lower electronic states at each minimum and top. Structures, and every value that names no other method, are from r²SCAN+rVV10 on a shifted 2×2 k-mesh, at its own lattice constant. The values of HSE06+rVV10, rev-vdW-DF2, RPBE are single points at those structures, and not their own minima or saddles. HSE06's rVV10 has our DFT code's own fitted damping. RPBE has no dispersion. Each value under energies includes the change that r²SCAN+rVV10 gave on a shifted 4×4 k-mesh. The periodic cell is neutral, with one guest, and the sheet free-standing, with no substrate, metal film or field. Energies are static, with no zero-point or thermal terms, and with collinear spin and no spin–orbit coupling.", "search": "The learned potential PET-MAD-S 1.6 proposed the structures: it dropped the atom on up to ten spots of each face (or of one, where they're alike) and put it at 16 random places in the sheet, all within 2.3 Å of the cell's middle, and relaxed 6 ways through, of which 1 had its minima relaxed in DFT. The minima and tops given here were then relaxed in r²SCAN+rVV10, with every atom free and the cell fixed, the tops by a climbing elastic band. The atom was also dropped on any of the usual sites that those lacked in r²SCAN+rVV10 itself. The path is the lowest over all those hops, which may be joined through copies by symmetry. Hops that looked far lower than the highest weren't climbed. No path was tried on which the atom stays behind in place of one of the sheet's, so a lower route may exist.", "lab_check": "The barriers are unchecked, as we found no measured one for a metal's passage through a known opening. Against related measurements, mostly on supported sheets or bulk crystals, r²SCAN+rVV10 missed two of our marks. Taking a top under the free atom's energy plus 0.3 eV as passable, it gave 4 of 5 reported outcomes (3 of them inferred with DFT's help), but not the only one that was blocked, Au at bilayer silica. For K on graphene it gave a binding 46% (0.46 eV) stronger, and a height just over 7% lower, than those on graphite, against marks of 25% and 7%. It met our marks on 6 bond lengths in graphene's holes (1.2% off on average; 4 are EXAFS fits of N-doped carbon powders) and on adatoms' sites and magnetism (5 of 6 right, but not Co's site).", "known_errors": "The search can miss a lower path or minimum. A second one, with other random starts and twice the effort, moved 5 of 58 random cases' barriers by over 0.1 eV: one down by 0.4 eV (53%), and four up by 8 to 14%. Another learned potential led DFT to a barrier over 0.1 eV lower in 2 of 27 (by 4 to 5%), and to such a deeper minimum in 1 of 28 (by 7% of its binding). Cells about twice as large moved 10 barriers by 0.05 eV on average (1.5% of their mean, but 45% of the smallest), and their binding energies by up to 7%, though the cases that depend most on the k-mesh weren't among them. In 4 cases VASP, on the same structures, differed by up to 0.02 eV in the barrier (at most 8%) and up to 0.13 eV in the binding energy (29% of that one).", "definitions": "A minimum counts if the guest has pulled none of the sheet's atoms from its place, or else only where no other was found. A landing is the lowest such one that an atom dropped from that side relaxed into, which can lie within the sheet, or at which the proposed paths stopped at over 1.9 Å from the middle on that side, if the way from there has the same top. A barrier is the path's top over that landing, so it leaves out the energy to get away again afterwards. The binding energy is the free atom's and the empty sheet's, less that of the deepest minimum that counts, which needn't lie on the path. A height is over the sheet's middle plane, as that lies about the atom. The solid metal is bcc W.", "empty_sheet": {"cell": "Ti16S32", "unstrained_lattice_constant_A": 3.411, "faces_are_alike": true, "widest_straight_channel_radius_to_the_nuclei_A": 1.14, "cell_moment_muB": {"r²SCAN+rVV10": 0.0, "HSE06+rVV10": 0.0, "rev-vdW-DF2": 0.0, "RPBE": 0.0}, "work_function_of_the_upper_face_eV": 5.98}, "free_atom_moment_muB": {"r²SCAN+rVV10": 6.0, "HSE06+rVV10": 6.0, "rev-vdW-DF2": 6.0, "RPBE": 6.0}, "outcome": "A trap lies on the path, out of which the atom has to climb about 1.0 eV in r²SCAN+rVV10, more than the barrier from above. In r²SCAN+rVV10 the cell's moment is 0 μB at the upper landing and 2 at the top, so the barrier assumes that the spin changes freely on the way.", "energies": {"barrier_from_above_eV": {"r²SCAN+rVV10": 0.77, "HSE06+rVV10": 0.72, "rev-vdW-DF2": 0.65, "RPBE": 0.6}, "binding_energy_eV": {"HSE06+rVV10": 5.28, "rev-vdW-DF2": 6.13, "RPBE": 5.06}, "top_over_the_free_atom_eV": {"r²SCAN+rVV10": -4.64, "HSE06+rVV10": -4.56, "rev-vdW-DF2": -5.47, "RPBE": -4.45}, "top_over_the_solid_metal_eV": {"r²SCAN+rVV10": 3.72}}, "landing_from_above": {"height_A": 2.06, "nearest_neighbours_A": {"S": [2.25, 2.25, 2.25], "Ti": [2.76, 2.76, 2.77]}, "guest_hirshfeld_moment_muB": 0.0, "guest_bader_charge_e": 0.9, "largest_move_of_a_sheet_atom_A": 0.27, "cell_moment_muB": {"r²SCAN+rVV10": 0.0, "HSE06+rVV10": 0.0, "rev-vdW-DF2": 0.0, "RPBE": 0.0}, "work_function_of_the_upper_face_eV": 5.41}, "top_of_the_path": {"height_A": -0.73, "nearest_neighbours_A": {"S": [2.19, 2.41, 2.42, 2.53, 2.62], "Ti": [2.62, 2.65, 3.12, 3.13]}, "guest_hirshfeld_moment_muB": 0.03, "guest_bader_charge_e": 1.19, "sheet_bonds_opened": ["S–Ti from 2.45 to 3.84 Å", "S–Ti from 2.45 to 3.11 Å", "S–Ti from 2.42 to 4.00 Å"], "largest_move_of_a_sheet_atom_A": 1.13, "cell_moment_muB": {"r²SCAN+rVV10": 1.98, "HSE06+rVV10": 2.0, "rev-vdW-DF2": 1.23, "RPBE": 1.64}, "work_function_of_the_upper_face_eV": 5.62, "energy_of_bending_the_sheet_alone_eV": 5.19}, "lower_minimum_with_an_atom_of_the_sheet_out_of_its_place": {"height_A": 1.15, "from_the_axis_A": 0.6, "nearest_neighbours_A": {"S": [2.15, 2.31, 2.31, 2.4], "Ti": [2.72, 2.72, 2.95]}, "sheet_bonds_opened": ["S–Ti from 2.42 to 3.53 Å", "S–Ti from 2.45 to 3.52 Å", "S–Ti from 2.39 to 2.92 Å"]}, "path": {"about": "From above to below, in r²SCAN+rVV10, without the finer mesh. Energies count from the landing from above, and the images' include the smearing's entropy.", "steps": [{"minimum_eV": 0.0, "height_A": 2.06, "nearest_neighbours_A": {"S": [2.25, 2.25, 2.25], "Ti": [2.76, 2.76, 2.77]}}, {"hop": "climbed", "top_eV": 0.49, "images_height_A": [2.06, 1.54, 1.19, 1.19, 1.15], "images_eV": [0.0, 0.48, -0.22, -0.2, -0.22], "images_cell_moment_muB": [0.0, 0.9, 1.4, 2.2, 2.0]}, {"minimum_eV": -0.22, "height_A": 1.15, "nearest_neighbours_A": {"S": [2.15, 2.31, 2.31, 2.4], "Ti": [2.72, 2.72, 2.95]}}, {"hop": "climbed", "top_eV": 0.79, "images_height_A": [1.15, 1.0, 0.64, 0.26, -0.05, -0.52, -0.73, -1.08, -1.15], "images_eV": [-0.22, 0.29, 0.63, 0.77, 0.76, 0.58, 0.78, -0.05, -0.22], "images_cell_moment_muB": [2.0, 1.9, 2.0, 1.9, 0.0, 2.0, 2.0, 1.9, 2.0], "its_dips_relaxed": [{"minimum_eV": 0.54, "height_A": -0.61, "nearest_neighbours_A": {"S": [2.21, 2.36, 2.45, 2.46, 2.48], "Ti": [2.7, 2.71, 3.08, 3.08]}}]}, {"minimum_eV": -0.22, "height_A": -1.15, "nearest_neighbours_A": {"S": [2.15, 2.31, 2.31, 2.4], "Ti": [2.72, 2.72, 2.95]}}, {"hop": "a copy of another by symmetry", "top_eV": 0.49, "images_height_A": [-1.15, -1.19, -1.19, -1.54, -2.06], "images_eV": [-0.22, -0.2, -0.22, 0.48, 0.0], "images_cell_moment_muB": [2.0, 2.2, 1.4, 0.9, 0.0]}, {"minimum_eV": 0.0, "height_A": -2.06, "nearest_neighbours_A": {"S": [2.25, 2.25, 2.25], "Ti": [2.76, 2.76, 2.77]}}]}, "structures": {"about": "Cartesian positions in Å, from r²SCAN+rVV10, of the guest and of 24 of the sheet's atoms about its way.", "cell": [[13.645, 0.0, 0.0], [-6.822, 11.817, 0.0], [0.0, 0.0, 17.0]], "empty": ["Ti -0.84 1.50 0.00", "S 0.86 0.50 1.41", "S -0.86 -0.50 -1.41", "S -0.86 3.44 1.41", "S -2.55 2.47 -1.41", "Ti 0.84 -1.50 0.00", "S 2.55 -2.47 1.41", "S 0.86 -3.44 -1.41", "Ti 2.54 1.45 0.00", "S 4.26 0.49 1.41", "S 2.56 -0.49 -1.41", "Ti 0.87 4.46 0.00", "S 2.56 3.45 1.41", "S 0.85 2.45 -1.41", "Ti 4.28 -1.45 0.00", "S 4.27 2.47 -1.41", "S -4.27 -2.47 1.41", "Ti -4.28 1.45 0.00", "S -2.56 0.49 1.41", "S -4.26 -0.49 -1.41", "Ti -0.87 -4.46 0.00", "Ti -2.54 -1.45 0.00", "S -0.85 -2.45 1.41", "S -2.56 -3.45 -1.41"], "landing_from_above": ["W -0.86 -0.49 2.14", "Ti -0.85 1.40 0.12", "S 1.03 0.60 1.57", "S -0.85 -0.49 -1.40", "S -0.85 3.45 1.43", "S -2.52 2.44 -1.38", "Ti 0.79 -1.44 0.12", "S 2.57 -2.47 1.43", "S 0.85 -3.40 -1.38", "Ti 2.61 1.50 -0.13", "S 4.28 0.51 1.37", "S 2.52 -0.51 -1.38", "Ti 0.85 4.42 -0.02", "S 2.59 3.45 1.37", "S 0.82 2.44 -1.38", "Ti 4.25 -1.47 -0.02", "S 4.27 2.46 -1.48", "S -4.27 -2.47 1.43", "Ti -4.33 1.51 -0.14", "S -2.74 0.60 1.57", "S -4.22 -0.51 -1.38", "Ti -0.85 -4.50 -0.14", "Ti -2.49 -1.44 0.12", "S -0.85 -2.67 1.57", "S -2.56 -3.40 -1.38"], "top_of_the_path": ["W 0.11 -0.04 -0.88", "Ti -1.11 1.78 0.60", "S 0.77 0.52 1.50", "S -1.36 -0.59 -2.41", "S -0.81 3.73 1.74", "S -2.54 2.48 -1.16", "Ti 1.44 -2.13 0.01", "S 2.85 -2.66 1.67", "S 1.09 -3.70 -1.59", "Ti 2.57 1.50 0.27", "S 4.26 0.46 1.53", "S 2.44 -0.47 -1.32", "Ti 0.82 4.46 0.11", "S 2.59 3.53 1.50", "S 0.67 2.29 -1.18", "Ti 4.47 -1.57 0.21", "S 4.18 2.43 -1.31", "S -4.16 -2.42 1.16", "Ti -4.34 1.56 0.10", "S -2.76 0.38 1.43", "S -4.46 -0.30 -1.56", "Ti -0.85 -4.51 -0.34", "Ti -2.70 -1.35 -0.45", "S -0.72 -1.99 0.66", "S -2.60 -3.49 -1.67"]}, "run_times": ["relaxation with r²SCAN+rVV10 in our DFT code (3 atoms): 6 s on 8 vCPUs (AMD EPYC).", "starting structures, relaxed by the learned potential PET-MAD-S 1.6 (48 atoms): 31 s on 4 vCPUs (AMD EPYC).", "r²SCAN+rVV10 relaxations in our DFT code, with searches for lower electronic states, 10 runs (48 to 49 atoms): 81 to 568 s each on 16 vCPUs (AMD EPYC, Intel Xeon).", "a search for resting places and paths, by the learned potential PET-MAD-S 1.6 (49 atoms): 795 s on 8 vCPUs (AMD EPYC).", "r²SCAN+rVV10 climbing elastic band in our DFT code, with a search for lower electronic states at its top, 2 runs (49 atoms): 2,159 to 2,399 s each on 16 vCPUs (AMD EPYC, Intel Xeon).", "single points in our DFT code, with searches for lower electronic states, by r²SCAN+rVV10, rev-vdW-DF2, RPBE, 4 runs (1 to 49 atoms): 38 to 800 s each on 16 vCPUs (AMD EPYC, Intel Xeon).", "HSE06+rVV10 single point in our DFT code, started from r²SCAN+rVV10's, with searches for lower electronic states, 4 runs (1 to 49 atoms): 13 to 71 s each on one H200.", "single points in our DFT code, with searches for lower electronic states, by r²SCAN+rVV10 (48 atoms): 162 s on 16 vCPUs (Intel Xeon).", "r²SCAN+rVV10 relaxation of the solid metal in our DFT code (1 atoms): 12 s on 8 vCPUs (AMD EPYC)."]}